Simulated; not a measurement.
{"material": "amorphous SiO₂/largely crystalline HfO₂ with an oxide layer of Na", "family": "dipole layers between amorphous silica and largely crystalline hafnia", "design": {"dopant": "Na", "codopant": null, "share": 50}, "added_cations_1e14_per_cm2": {"Na": 7.26}, "method": "Learned potentials made this structure. NEP89 quenched the two films, and PET-MAD relaxed them, and then, with every mass set to 25 u, melted the middle of the stack at 5000 K, held it at 3200 K for 4.5 ps, cooled it to 1400 K in 9 ps and then to 100 K, and relaxed it. r²SCAN at 500 eV (PAW, Γ point, dipole correction) then relaxed it for up to 12 steps, towards 0.12 eV/Å. Atoms tagged 0 stayed where the potentials put them, and those tagged 2 moved as one body. The undoped stacks' and crystalline oxides' values were calculated beforehand in the DFT code, with the same PAW files. A threshold shift is the vacuum step of a blank, which is the same stack with a layer of HfO₂, less this stack's.", "check_against_measurements": "This method missed its check: for six elements, differences between mean shifts were 0.32 V off, where 0.25 was allowed and predicting no change gives 0.44. That supports a large change's direction, and not its size. The other quantities are unchecked. No measured shift was compared for Na.", "limits": "There is no silicon channel, gate metal or fixed charge, and the layer was put at the interface by hand. The potentials have no explicit long-range electrostatics. PET-MAD's energies favour large dipoles more than r²SCAN's do, so it probably exaggerates differences between layers. The slab's free faces can set its gap. The melt's height is fixed by an assumed volume for each oxide, which the added thickness mostly repeats.", "note": "This is one small glass. Its step scatters from glass to glass by 0.6 to 1.2 V, depending on the layer, so only the mean of many is a prediction. A state's shares are as the DFT code divides it among the atoms, and another division would give other shares.", "zero_of_the_shifts": "The blank only adds HfO₂ to HfO₂, which should shift nothing, yet its vacuum step lies 0.26 ± 0.05 V from that of the stack with no layer, for an unknown cause. So the zero of these shifts is unsure by about that much, and those from the blank were mostly more negative than the measured ones.", "threshold_shift_of_all_cells_V": {"mean": -1.595, "standard_error": 0.097, "cells": 127, "mean_from_the_stack_with_no_layer": -1.33}, "r2SCAN": {"vacuum_step_hafnia_less_silica_eV": -0.55, "slab_gap_eV": 3.394, "highest_filled_state_shares": {"O": 0.94, "Si": 0.03, "Hf": 0.01, "Na": 0.03}, "lowest_empty_state_shares": {"O": 0.42, "Si": 0.01, "Hf": 0.51, "Na": 0.07}, "threshold_shift_V": -0.745, "largest_force_left_eV_per_angstrom": 0.171, "dopants": {"Na": {"effective_coordination_number": 4.03, "oxygen_bond_angstrom": 2.331, "share_of_its_oxygens_on_Si": 0.7, "share_of_its_oxygens_on_Hf": 0.67}}, "Si_O_Si_bridges": 39, "oxygens_on_one_Si": 18, "O_O_bonds": 0}, "structure_from_the_learned_potentials": {"cell_angstrom": [10.5, 10.5, 28.0], "elements": "O O Si O O O O Si O O O Si O O O Si O Si Si O O O O O O O Si O Si Si O O O Si O O Si O Si O Si O O O O Si O O Si O Si O O O O Si O O Si O O Si Si O O Si Si O Si Si O O O O Hf O O O O O O O O O Hf Hf O Hf Hf O O Hf O Hf O O O Hf O Hf Hf O O O O O O Hf Hf O O O Hf Hf O O Hf O Hf O O Hf O O O Hf O O O O Hf Hf O Hf O O O Hf O O O O Hf Hf O Na Na Na Na O Na O Na Na Na O", "tags": "100010011000011001001011001001101010111110011001111100111000010011110011221211122212221211122112112121212221221112121211222212211112221121112121111111111111", "positions_angstrom": [[9.754, 8.98, 15.003], [10.329, 9.98, 5.426], [3.38, 1.358, 6.129], [6.757, 5.049, 8.323], [0.834, 9.411, 9.918], [6.169, 8.656, 5.626], [4.841, 9.188, 7.808], [4.694, 0.701, 15.466], [5.525, 7.554, 18.037], [3.032, 5.545, 5.201], [8.821, 7.913, 5.502], [7.364, 7.682, 6.169], [7.902, 3.769, 6.354], [6.322, 9.149, 9.892], [1.575, 2.805, 12.523], [0.332, 0.782, 6.244], [10.494, 8.426, 7.534], [3.986, 2.223, 9.131], [10.331, 9.633, 8.623], [9.469, 2.91, 8.35], [9.386, 4.343, 10.732], [4.723, 3.605, 8.95], [4.683, 6.201, 9.72], [6.877, 0.038, 8.017], [10.488, 4.592, 6.646], [1.016, 7.548, 5.235], [10.221, 3.494, 9.67], [3.54, 8.05, 5.863], [9.413, 3.357, 6.789], [6.853, 2.784, 15.018], [0.898, 5.619, 12.022], [0.295, 0.471, 7.848], [0.285, 2.146, 10.36], [10.304, 8.426, 5.904], [6.194, 1.319, 15.264], [1.853, 0.997, 5.809], [1.311, 9.584, 11.479], [8.856, 5.671, 12.923], [1.682, 2.021, 11.164], [3.974, 3.836, 12.524], [0.238, 9.949, 14.196], [9.912, 2.078, 5.922], [6.963, 6.157, 5.866], [6.158, 4.446, 11.072], [0.845, 4.578, 9.106], [3.625, 4.202, 5.967], [1.872, 6.428, 7.366], [2.462, 8.582, 12.011], [7.492, 9.168, 8.731], [4.864, 0.924, 9.736], [5.532, 4.912, 9.562], [0.079, 9.769, 12.556], [3.558, 1.579, 7.736], [3.666, 2.724, 5.277], [3.592, 1.823, 15.77], [5.505, 10.201, 8.886], [2.816, 2.526, 10.151], [4.324, 0.111, 5.662], [2.386, 6.914, 5.883], [5.187, 4.408, 6.334], [7.48, 7.823, 7.769], [6.309, 3.391, 17.869], [4.714, 9.126, 6.207], [2.556, 3.998, 7.19], [0.163, 1.014, 14.682], [9.8, 5.818, 11.646], [5.511, 4.299, 12.616], [2.121, 0.519, 11.542], [6.7, 4.818, 6.712], [1.29, 4.928, 7.602], [9.389, 7.008, 10.684], [8.896, 9.596, 9.298], [6.324, 5.702, 22.735], [1.074, 8.456, 20.974], [2.027, 4.578, 13.392], [1.066, 5.729, 20.783], [3.149, 6.488, 13.541], [7.566, 2.471, 18.22], [2.662, 1.694, 18.387], [4.578, 8.458, 20.962], [4.576, 0.483, 20.778], [6.324, 0.452, 22.73], [6.403, 3.116, 13.441], [2.821, 5.704, 22.729], [9.826, 9.576, 21.272], [8.072, 1.739, 22.367], [1.152, 3.534, 17.038], [8.073, 6.988, 22.364], [1.0, 0.639, 18.624], [1.779, 9.54, 14.488], [3.077, 7.572, 15.836], [4.574, 1.741, 22.361], [4.572, 3.207, 20.972], [4.484, 5.996, 18.764], [4.996, 2.419, 17.98], [9.824, 8.141, 22.799], [2.819, 7.04, 18.835], [8.134, 0.64, 18.64], [6.322, 8.143, 22.786], [3.118, 3.414, 17.157], [4.574, 6.993, 22.356], [8.096, 7.471, 16.599], [6.322, 2.893, 22.796], [4.807, 10.168, 16.763], [1.07, 3.204, 20.971], [9.821, 5.699, 22.735], [8.08, 8.453, 20.974], [3.326, 8.509, 13.955], [9.819, 4.323, 21.264], [9.82, 2.891, 22.792], [4.382, 5.144, 16.981], [0.443, 7.333, 17.372], [6.386, 8.501, 16.631], [2.82, 4.324, 21.264], [9.959, 1.575, 17.762], [2.827, 8.143, 22.786], [4.391, 5.955, 15.105], [9.827, 0.451, 22.744], [10.328, 2.633, 15.82], [3.056, 4.38, 15.136], [2.821, 2.892, 22.792], [2.827, 9.576, 21.261], [8.079, 0.477, 20.786], [4.575, 5.728, 20.779], [9.743, 9.79, 19.086], [1.072, 1.74, 22.364], [2.828, 0.452, 22.728], [2.84, 9.744, 19.043], [5.4, 7.872, 14.981], [6.288, 10.277, 19.127], [4.423, 0.554, 18.658], [6.324, 4.324, 21.266], [8.07, 3.2, 20.972], [1.071, 6.99, 22.363], [0.401, 4.024, 14.513], [5.727, 5.565, 13.59], [8.071, 5.727, 20.783], [2.207, 8.249, 17.474], [3.063, 4.373, 19.065], [0.999, 9.882, 17.109], [1.069, 0.481, 20.783], [7.872, 10.002, 17.031], [6.33, 9.576, 21.261], [9.585, 8.761, 16.991], [6.168, 4.561, 18.986], [1.092, 5.486, 18.514], [9.086, 3.416, 12.947], [9.237, 6.272, 14.956], [2.334, 1.306, 14.027], [6.399, 3.786, 16.238], [8.761, 6.138, 8.851], [4.325, 10.389, 14.086], [4.846, 1.327, 12.26], [2.794, 6.623, 10.84], [7.186, 6.913, 12.061], [8.451, 2.79, 15.098]]}, "structure_after_r2SCAN": {"cell_angstrom": [10.5, 10.5, 28.0], "elements": "O O Si O O O O Si O O O Si O O O Si O Si Si O O O O O O O Si O Si Si O O O Si O O Si O Si O Si O O O O Si O O Si O Si O O O O Si O O Si O O Si Si O O Si Si O Si Si O O O O Hf O O O O O O O O O Hf Hf O Hf Hf O O Hf O Hf O O O Hf O Hf Hf O O O O O O Hf Hf O O O Hf Hf O O Hf O Hf O O Hf O O O Hf O O O O Hf Hf O Hf O O O Hf O O O O Hf Hf O Na Na Na Na O Na O Na Na Na O", "tags": "100010011000011001001011001001101010111110011001111100111000010011110011221211122212221211122112112121212221221112121211222212211112221121112121111111111111", "positions_angstrom": [[9.655, 8.858, 14.724], [10.329, 9.98, 5.426], [3.38, 1.358, 6.129], [6.757, 5.049, 8.323], [0.918, 9.347, 9.785], [6.169, 8.656, 5.626], [4.841, 9.188, 7.808], [4.654, 0.516, 15.172], [5.417, 7.284, 17.696], [3.032, 5.545, 5.201], [8.821, 7.913, 5.502], [7.364, 7.682, 6.169], [7.902, 3.769, 6.354], [6.325, 9.17, 9.888], [1.643, 2.637, 12.465], [0.332, 0.782, 6.244], [10.494, 8.426, 7.534], [3.984, 2.23, 9.12], [10.331, 9.633, 8.623], [9.469, 2.91, 8.35], [9.355, 4.428, 10.659], [4.723, 3.605, 8.95], [4.656, 6.193, 9.646], [6.891, 0.038, 8.003], [10.488, 4.592, 6.646], [1.016, 7.548, 5.235], [10.211, 3.512, 9.664], [3.54, 8.05, 5.863], [9.413, 3.357, 6.789], [6.846, 2.544, 14.763], [0.979, 5.502, 11.904], [0.295, 0.471, 7.848], [0.212, 2.148, 10.382], [10.304, 8.426, 5.904], [6.172, 1.08, 14.958], [1.853, 0.997, 5.809], [1.373, 9.469, 11.328], [9.008, 5.83, 12.865], [1.661, 1.925, 11.066], [4.017, 3.706, 12.384], [0.265, 9.752, 14.008], [9.912, 2.078, 5.922], [6.963, 6.157, 5.866], [6.2, 4.413, 10.981], [0.881, 4.54, 9.103], [3.625, 4.202, 5.967], [1.872, 6.428, 7.366], [2.524, 8.452, 11.807], [7.504, 9.174, 8.735], [4.88, 0.937, 9.72], [5.528, 4.92, 9.532], [0.126, 9.629, 12.372], [3.558, 1.579, 7.736], [3.666, 2.724, 5.277], [3.574, 1.662, 15.453], [5.517, 10.206, 8.871], [2.728, 2.51, 10.031], [4.324, 0.111, 5.662], [2.386, 6.914, 5.883], [5.187, 4.408, 6.334], [7.48, 7.823, 7.769], [6.211, 3.154, 17.597], [4.714, 9.126, 6.207], [2.556, 3.998, 7.19], [0.269, 0.815, 14.48], [9.915, 5.89, 11.557], [5.547, 4.162, 12.477], [2.142, 0.42, 11.376], [6.7, 4.818, 6.712], [1.29, 4.928, 7.602], [9.777, 7.075, 10.532], [8.904, 9.608, 9.316], [6.191, 5.448, 22.418], [0.941, 8.202, 20.657], [2.057, 4.425, 13.214], [0.933, 5.474, 20.466], [3.241, 6.287, 13.323], [7.468, 2.235, 17.956], [2.557, 1.426, 18.048], [4.445, 8.204, 20.645], [4.444, 0.228, 20.46], [6.192, 0.198, 22.413], [6.451, 2.912, 13.184], [2.689, 5.449, 22.412], [9.694, 9.322, 20.955], [7.94, 1.484, 22.05], [1.053, 3.317, 16.817], [7.94, 6.733, 22.047], [0.89, 0.392, 18.323], [1.764, 9.218, 14.327], [3.161, 7.369, 15.619], [4.441, 1.486, 22.044], [4.44, 2.952, 20.655], [4.367, 5.763, 18.476], [4.907, 2.168, 17.719], [9.691, 7.886, 22.482], [2.681, 6.785, 18.5], [8.029, 0.404, 18.341], [6.189, 7.889, 22.469], [3.024, 3.184, 16.906], [4.441, 6.738, 22.039], [7.995, 7.259, 16.226], [6.189, 2.639, 22.479], [4.72, 9.969, 16.452], [0.937, 2.949, 20.654], [9.688, 5.444, 22.418], [7.947, 8.198, 20.657], [3.369, 8.295, 13.701], [9.686, 4.068, 20.947], [9.688, 2.637, 22.475], [4.408, 4.812, 16.761], [0.357, 7.06, 16.908], [6.309, 8.327, 16.379], [2.688, 4.07, 20.947], [9.854, 1.329, 17.475], [2.694, 7.888, 22.468], [4.388, 5.76, 14.965], [9.694, 0.196, 22.426], [10.304, 2.436, 15.537], [2.952, 4.286, 15.0], [2.688, 2.638, 22.474], [2.694, 9.321, 20.943], [7.947, 0.223, 20.469], [4.442, 5.473, 20.462], [9.619, 9.525, 18.766], [0.939, 1.485, 22.046], [2.696, 0.197, 22.411], [2.726, 9.486, 18.72], [5.437, 7.737, 14.652], [6.175, 9.98, 18.786], [4.314, 0.307, 18.357], [6.191, 4.07, 20.949], [7.938, 2.945, 20.655], [0.938, 6.735, 22.046], [0.333, 3.899, 14.301], [5.803, 5.317, 13.571], [7.938, 5.473, 20.465], [2.11, 8.011, 17.148], [2.939, 4.138, 18.772], [0.872, 9.626, 16.824], [0.936, 0.226, 20.465], [7.788, 9.795, 16.715], [6.198, 9.321, 20.944], [9.482, 8.533, 16.689], [6.066, 4.312, 18.726], [0.96, 5.259, 18.199], [8.933, 3.544, 12.783], [9.784, 5.945, 14.953], [2.38, 1.035, 13.727], [6.365, 3.525, 15.973], [8.577, 6.147, 9.047], [4.299, 10.206, 13.794], [5.144, 1.106, 12.132], [2.668, 6.521, 10.561], [7.26, 7.074, 13.237], [8.437, 2.526, 14.828]]}, "run_times": ["melt and quench of 2 cells with the learned potential PET-MAD, 64 runs (156 atoms): 2,113 to 5,849 s each on 4 vCPUs (AMD EPYC, Intel Xeon).", "r²SCAN relaxation, 127 runs (156 atoms): 108 to 734 s each on 16 vCPUs (AMD EPYC, Intel Xeon).", "HSE06 single point, 4 runs (156 atoms): 373 to 751 s each on 16 vCPUs (AMD EPYC, Intel Xeon)."]}